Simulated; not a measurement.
{"formula": "Cu5Si", "space_group": "Cm", "property": "orbital make-up of the electronic states", "method": {"name": "r²SCAN, with Löwdin's projections of the states", "program": "our DFT code", "known_error": "In our tests on 61 crystals, our DFT code and VASP agreed within 0.05 eV on a centre and 1 point on a share nine times in ten, but another choice of orbitals often changes a share by 10 to 60% of itself, and typically moves a centre by 0.1 eV, or by 0.3 for an early metal's d and 0.7 for a metal's p."}, "notes": ["Our DFT code projects the states on free atoms' orbitals, made orthogonal by Löwdin's method, and our own script averages over energy, so counts and shares are approximate.", "A shell's centre is the mean energy of the middle 80% of its filled states, over all its element's atoms, and its marks are the means around their 10% and 90% points. Its count includes its share of the bonds, so a formally empty shell has one too.", "Energies are from the Fermi level, and states are counted down to −12 eV, or −17 for Si 3p. A shell may have gaps between its marks, so its centre is a mean and needn't be a level. Weight in a distant band can pull a mark far out, and the centre too.", "Densities of states are of both spins, and are converged to about 5%, except beside narrow peaks and in dips. Those at the Fermi level are averaged over about 0.1 eV, so beside a steep edge they take in its tail."], "caution": "Some of these results are doubtful; see the notes after them.", "structure": {"cell": {"a": 9.313, "b": 2.614, "c": 5.94, "beta": 105.9}, "sites": [["Cu", "2a", 0, 0, 0], ["Cu", "2a", 0.0445, 0, 0.6016], ["Cu", "2a", 0.3243, 0, 0.6729], ["Cu", "2a", 0.3793, 0, 0.2636], ["Cu", "2a", 0.6641, 0, 0.3322], ["Si", "2a", 0.7127, 0, 0.9354]], "relaxed_in": "r²SCAN", "starting_structure": "a calculated one from the Alexandria database"}, "values": {"filled_shells": {"Cu 3d": {"electrons_per_atom": 9.8, "centre_eV": -3.42, "lower_mark_eV": -5.0, "upper_mark_eV": -2.1}, "Si 3p": {"electrons_per_atom": 3.3, "centre_eV": -4.96, "lower_mark_eV": -8.9, "upper_mark_eV": -0.9}}, "states_at_the_fermi_level_per_eV_per_atom": 0.3, "mean_states_per_eV_per_atom_in_ranges_from_the_fermi_level": {"−1.5 to 0 eV": 0.34, "−0.3 to 0 eV": 0.27, "0 to 0.3 eV": 0.28, "0 to 1.5 eV": 0.25}, "shares_at_the_fermi_level_percent": {"Cu 3d": 29, "Si 3p": 21, "the rest": 50}, "states_at_the_fermi_level_per_eV_per_atom_of_its_element": {"Cu 3d": 0.1, "Si 3p": 0.37}}, "ground_state": {"method": "r²SCAN", "program": "our DFT code", "energy_above_hull_meV_per_atom": 53, "magnetic_order": "none"}, "notes_on_the_results": {"notes": ["Within 1.5 eV of the Fermi level the density of states, per eV and atom and averaged over about 0.1 eV, is highest (0.47) at −1.20 eV. Within 1.5 eV of the Fermi level it is lowest (0.21) at the upper end of that range.", "The rest of the states lies in shells that aren't named, such as most elements' outer s, or in no orbital, as between the atoms. At the Fermi level it is so large that the named shells are a poor description. Most metals' empty p shells aren't projected on, so their neighbours' counts and shares take in part of that weight.", "The remaining notes are on the crystal's structure and ground state.", "Another structure of this formula, one from Alexandria in space group P-62m, lies 38 meV per atom below the crystal."]}, "run_times": {"this_property": ["Our DFT code, r²SCAN single point with density of states (6 atoms, 1,176 k-points, 8,112-point k-mesh for the density of states): 77 s on 16 vCPUs (AMD EPYC)."]}}